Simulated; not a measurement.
{"formula": "YSc3Ir4", "space_group": "P4/mmm", "property": "electric field gradients and quadrupole couplings", "method": {"name": "r²SCAN", "program": "dft", "known_error": "These runs use's own PAW data, which differ from the ground state's."}, "notes": ["The gradients are for atoms at rest. Vzz is the tensor's principal value of largest size. A coupling is the size of eQVzz/h, for the isotope's tabulated quadrupole moment Q (Stone, IAEA, INDC(NDS)-0833, 2021). A site's number counts its element's sites in the structure's order.", "Spin–orbit coupling is left out, which can move the gradients at and beside Ir. In our tests it moved some heavy elements' by next to nothing, and Bi's in Bi₂Se₃ by over half."], "caution": "Some of these results are doubtful; see the notes after them.", "values": {"sites": {"Y": {"Vzz_1e21_V_per_m2": -1.78, "asymmetry": 0.0}, "Sc1": {"Vzz_1e21_V_per_m2": -0.35, "asymmetry": 0.0, "isotope": "45Sc", "quadrupole_coupling_size_MHz": 1.87, "highest_NQR_line_MHz": 0.4}, "Sc2": {"Vzz_1e21_V_per_m2": -1.26, "asymmetry": 0.0, "isotope": "45Sc", "quadrupole_coupling_size_MHz": 6.69, "highest_NQR_line_MHz": 1.43}, "Sc3": {"Vzz_1e21_V_per_m2": -0.84, "asymmetry": 0.0, "isotope": "45Sc", "quadrupole_coupling_size_MHz": 4.47, "highest_NQR_line_MHz": 0.957}, "Ir": {"Vzz_1e21_V_per_m2": 7.99, "asymmetry": 0.6, "Vzz_axis": "along c", "isotope": "191Ir", "quadrupole_coupling_size_MHz": 158, "highest_NQR_line_MHz": 83.3}}}, "structure": {"cell": {"a": 4.559, "c": 6.703}, "sites": [["Y", "1a", 0, 0, 0], ["Sc", "1b", 0, 0, 0.5], ["Sc", "1c", 0.5, 0.5, 0], ["Sc", "1d", 0.5, 0.5, 0.5], ["Ir", "4i", 0, 0.5, 0.2611]], "relaxed_in": "r²SCAN", "starting_structure": "a calculated one from the Alexandria database"}, "ground_state": {"method": "r²SCAN", "program": "dft", "energy_above_hull_meV_per_atom": 39, "magnetic_order": "none"}, "notes_on_the_results": {"notes": ["By Löwdin's projections in the DFT code, Ir's d orbitals hold 8.13 electrons, and dxy + dx²−y² − (dxz + dyz)/2 − dz² is −0.05, with z along the axis of Vzz. These counts move charge from anions to cations, so they compare only between sites with like neighbours, and to about 0.03 electron. A positive imbalance makes Vzz more positive, but uneven p orbitals, which aren't counted, often outweigh it.", "The gradient at Ir is less sure than the known error says.", "At Y, Sc1, Sc2 and Sc3, a coarser mesh of k-points may change the gradient by up to a quarter, or by 0.04 × 10²¹ V/m² where it is small."]}, "run_times": {"this_property": ["r²SCAN single point with electric field gradients (8 atoms, 2,916 k-points): 2.0 min on 4 vCPUs (Intel Xeon).", "r²SCAN single point with electric field gradients on a coarser k-mesh as a check (8 atoms, 1,372 k-points): 58 s on 4 vCPUs (Intel Xeon).", "r²SCAN single point (8 atoms, 640 k-points): 19 s on 4 vCPUs (AMD EPYC).", "Together these used 13 vCPU-minutes."]}}